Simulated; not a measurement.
{"title": "an adsorbed WOCl₂ taking Cl from the terrace, and leaving as WOCl₃, on W(110) with 4 Cl on the cell's terrace", "sort": "a metal adatom's uptake of a ligand, and its desorption", "process": "chemical etching, by neutral molecules or atoms in a vacuum, with no ions, light or solvent", "equation": "*WOCl₂ + *Cl → WOCl₃(g)", "notation": "A star marks an atom or group that is bound to the metal, and (g) one molecule in the gas. The adatom is written with every ligand that touches it, whether or not that also touches the terrace.", "surface": "W(110), with one W adatom as *WOCl₂, and 4 further Cl on the terrace in each cell (3.5 per nm²). A learned potential relaxed 240 arrangements, and DFT 3 of the lowest that have just those ligands on the adatom, a further Cl near it and a whole terrace. The lowest that kept those ligands and the terrace in DFT began the search for paths. But the energies count from a form that r²SCAN+rVV10 puts about 0.11 eV lower. It came from a later check, which compared the minima that DFT had already met with any new ones that a learned potential proposed and DFT relaxed, with the further Cl at any distance. Another may be lower still.", "series": [{"series": "A metal's adatom takes a ligand from the terrace and desorbs (the element that it takes: Cl; the atoms of that element that it already has: 2; its other ligands, which are O atoms: 1; the atoms of that element on the cell's terrace: 4)", "what_changes": "the metal and its face", "here": "W on W(110)"}, {"series": "A metal's adatom takes a ligand from the terrace and desorbs (the metal and its face: W on W(110); the atoms of that element that it already has: 2; its other ligands, which are O atoms: 1; the atoms of that element on the cell's terrace: 4)", "what_changes": "the element that it takes", "here": "Cl"}, {"series": "A metal's adatom takes a ligand from the terrace and desorbs (the metal and its face: W on W(110); the element that it takes: Cl; its other ligands, which are O atoms: 1; the atoms of that element on the cell's terrace: 4)", "what_changes": "the atoms of that element that it already has", "here": 2}, {"series": "A metal's adatom takes a ligand from the terrace and desorbs (the metal and its face: W on W(110); the element that it takes: Cl; the atoms of that element that it already has: 2; the atoms of that element on the cell's terrace: 4)", "what_changes": "its other ligands, which are O atoms", "here": 1}, {"series": "A metal's adatom takes a ligand from the terrace and desorbs (the metal and its face: W on W(110); the element that it takes: Cl; the atoms of that element that it already has: 2; its other ligands, which are O atoms: 1)", "what_changes": "the atoms of that element on the cell's terrace", "here": 4}], "method": {"slab": "The slab was cut from the bulk crystal, with 4 atomic layers. The lowest 2 are held at the bulk's places. For this record DFT relaxed all but the 32 held atoms of the slab's 72 (W₆₅OCl₆), in a periodic cell of 10.95 by 10.95 Å at 109° (1.13 nm²) that is 25 Å high.", "dft": "Plane-wave PAW DFT, with a cutoff of 540 eV (around which the plane waves fade out), a 3×3 mesh of k-points centred on Γ, Gaussian smearing of 0.2 eV and a dipole correction. Each gas is one molecule in a box, at the same cutoff. Structures were converged on r²SCAN+rVV10's own forces, to 0.03 eV/Å unless a doubt says otherwise, by our optimiser, in which a learned potential only chooses the next point. Each energy is then a single point with a search for lower electronic states, magnetic ones included. The values in rev-vdW-DF2 and RPBE are such single points on r²SCAN+rVV10's structures, and not those methods' own minima or saddles. RPBE has no dispersion term, so can put a state that dispersion binds, as it does a large adsorbed molecule, far too high.", "search": "Paths were searched with the potential PET-MAD (PET-MAD-S 1.6, learned from r²SCAN without spin), with D3(BJ) added. From 2 choices of reacting atoms it relaxed 395 poses with the bonds half made, tried to climb from 13 of them to saddles, and drove the bonds from 40 other starts, and found 43 paths, repeats included. The choices were of these sorts: with Cl pulled along the terrace; with Cl pulled off the terrace. 6 of the lowest paths were then tried in DFT. The record gives the lowest, preferring those without side reactions. Each saddle has a negative curvature in DFT, and was followed down on both sides. A lower path, or another reaction altogether, may exist. Beside those counts, a second search from 45 new starts, with another learned potential, offered DFT four further paths. A further search with the first potential set a terrace's Cl down all around the group, and pulled it in from 7 places where it came to rest. That gave no path, or none that looked clearly better, for DFT to follow. The path leaves out a move of over 1 Å on the terrace. So a learned potential tried 260 hops, turns and uptakes, in search of a whole route, with any minima that the terrace's symmetry or an exchange of like atoms relates taken as one. DFT sized 2 routes, by a few steps of relaxation at new minima, and across the proposed modes of new saddles.", "zero_point_terms": "They are harmonic, from the vibrations of 9 atoms at and around the reacting bonds, with all the others held.", "warnings": "The optimiser's points go through the program's interface for dynamics, which can warn of a trajectory's energy whenever the search jumps to an unrelated structure. A real change of electronic state at a given structure shows against its single point, and is then listed as a doubt."}, "known_errors": ["This sort of step hasn't been checked against measurements. In a related check of 14 measured bonds of H, O, Cl and I atoms to metals, r²SCAN+rVV10 overbound by a mean 12% (28% in the four with a halogen), where RPBE erred by 5%.", "In 25 such steps whose site and path were searched again, from other seeds and harder, the barrier moved by a mean 0.09 eV (16%). It fell by 0.1 to 0.2 eV in four, and rose by 0.1 to 0.5 eV in six. ", "Energies are electronic ones, extrapolated to no smearing, with no zero-point, thermal or entropy terms and no spin–orbit coupling. They hold for this slab and coverage, and the slab's size wasn't varied for this case.", "The adatom stands for one that a step edge, an ion or earlier etching has supplied, and the cost of making it isn't included. Real metals often etch through a thicker reacted layer, or as dimers and trimers, which weren't calculated."], "doubts": ["The leaving molecule has an open shell, for which semilocal DFT without spin–orbit coupling is less sure. That bears only on the energies to the gas."], "reacting_bonds": {"mechanism_searched": "The adatom binds one more Cl, which may also stay bound to the terrace. The path ends at the adsorbed WOCl₃, if that has a minimum, and the desorption is then given only as an energy.", "bonds_to_form": ["W65–Cl69"], "bonds_free_to_break_or_stay": ["W58–Cl69", "W62–Cl69"]}, "outcome": "One saddle was found on the path. The step's largest rise is from the surface before the step to the products apart. The path's end is barely a minimum, and would hardly last. The barrier counts from before a move of 2.7 Å to the path's start, whose own saddle wasn't located. At the path's end the new ligand is on 1 terrace atom.", "values": [{"quantity": "barrier", "definition": "The energy of the saddle less that of the surface before the step. The path itself starts 0.62 eV above the latter, and no saddle between those two was converged.", "eV": {"r²SCAN+rVV10": 0.78, "rev-vdW-DF2": 0.59, "RPBE": 0.7}, "agreement": "The slab's 2 methods with dispersion span 0.19 eV, or 24% of r²SCAN+rVV10's value.", "zero_point_term_to_add_eV": {"r²SCAN+rVV10": 0.0}}, {"quantity": "reverse barrier", "definition": "The energy of the saddle less that of the path's end.", "eV": {"r²SCAN+rVV10": 0.0, "rev-vdW-DF2": -0.01, "RPBE": 0.01}, "agreement": "The slab's 2 methods with dispersion span 0.01 eV.", "zero_point_term_to_add_eV": {"r²SCAN+rVV10": 0.0}}, {"quantity": "largest rise", "definition": "Each method's own largest rise from one state to a later one, between the reactants and the products, among the states that it calculated. In r²SCAN+rVV10 it's from the surface before the step to the products apart.", "eV": {"r²SCAN+rVV10": 5.96, "rev-vdW-DF2": 5.45, "RPBE": 3.54}, "agreement": "The slab's 2 methods with dispersion span 0.51 eV, or 9% of r²SCAN+rVV10's value.", "zero_point_term_to_add_eV": {"r²SCAN+rVV10": -0.03}}, {"quantity": "reaction energy", "definition": "The energy of the products apart less that of the surface before the step. It's negative where the step releases energy. The surface after is the lowest of 3 relaxed forms.", "eV": {"r²SCAN+rVV10": 5.96, "rev-vdW-DF2": 5.45, "RPBE": 3.54}, "agreement": "The slab's 2 methods with dispersion agree on the sign, and span 0.51 eV, or 9% of r²SCAN+rVV10's value. RPBE, without dispersion, has the same sign as r²SCAN+rVV10.", "zero_point_term_to_add_eV": {"r²SCAN+rVV10": -0.03}}, {"quantity": "reaction energy before anything leaves", "definition": "The energy of the path's end less that of the surface before the step. The path's end may not be the adsorbed product's lowest form.", "eV": {"r²SCAN+rVV10": 0.78, "rev-vdW-DF2": 0.59, "RPBE": 0.69}, "agreement": "The slab's 2 methods with dispersion agree on the sign, and span 0.19 eV, or 24% of r²SCAN+rVV10's value. RPBE, without dispersion, has the same sign as r²SCAN+rVV10.", "zero_point_term_to_add_eV": {"r²SCAN+rVV10": 0.0}}, {"quantity": "desorption energy of what leaves", "definition": "The energy of the products apart less that of the path's end. It includes the surface's relaxation afterwards, and no barrier to it was searched for. The path's end may not be the adsorbed product's lowest form.", "eV": {"r²SCAN+rVV10": 5.18, "rev-vdW-DF2": 4.85, "RPBE": 2.85}, "agreement": "The slab's 2 methods with dispersion agree on the sign, and span 0.33 eV, or 6% of r²SCAN+rVV10's value. RPBE, without dispersion, has the same sign as r²SCAN+rVV10.", "zero_point_term_to_add_eV": {"r²SCAN+rVV10": -0.03}}, {"quantity": "reaction energy to the lowest adsorbed product found", "definition": "The energy of the lowest adsorbed product found, less that of the surface before the step. It came from a later check, which compared the minima that DFT had already met with any new ones that a learned potential proposed and DFT relaxed. No path to it is given. In it the adatom is on 4 terrace atoms, and has O at 1.86 Å (on 1 terrace atom), Cl at 2.30 Å (clear of the terrace), Cl at 2.42 Å (on 1 terrace atom) and Cl at 2.43 Å (on 1 terrace atom).", "eV": {"r²SCAN+rVV10": 0.46, "rev-vdW-DF2": 0.29, "RPBE": 0.16}, "agreement": "The slab's 2 methods with dispersion agree on the sign, and span 0.17 eV, or 37% of r²SCAN+rVV10's value. RPBE, without dispersion, has the same sign as r²SCAN+rVV10."}, {"quantity": "desorption energy from the lowest adsorbed product found", "definition": "The energy of the products apart less that of this adsorbed product. No barrier to it was searched for.", "eV": {"r²SCAN+rVV10": 5.49, "rev-vdW-DF2": 5.16, "RPBE": 3.38}, "agreement": "The slab's 2 methods with dispersion agree on the sign, and span 0.33 eV, or 6% of r²SCAN+rVV10's value. RPBE, without dispersion, has the same sign as r²SCAN+rVV10."}], "rate_constants": {"about": "log₁₀ of rates in s⁻¹ over one saddle at one site, by harmonic transition-state theory. Each takes its method's energies, and r²SCAN+rVV10's quantum vibrations of the atoms that the zero-point terms cover, with those under 50 cm⁻¹ raised to that. The spread is that of the methods with dispersion. It isn't the whole error, since tunnelling, other paths, anharmonic motion and the other atoms' entropy are left out. None is given where a barrier is too low for the theory, or from a molecule that the method binds by under 3kT. They haven't been checked against measurements, and aren't rates of growth or etching.", "tables": [{"of": "From the surface before the step over the saddle. The products lie above this saddle, so the whole step can be far slower.", "rates": [{"celsius": 25, "log10_per_second": {"r²SCAN+rVV10": -1.0, "rev-vdW-DF2": 2.3, "RPBE": 0.3}, "spread_in_decades": 3.3}, {"celsius": 250, "log10_per_second": {"r²SCAN+rVV10": 4.7, "rev-vdW-DF2": 6.6, "RPBE": 5.5}, "spread_in_decades": 1.9}, {"celsius": 600, "log10_per_second": {"r²SCAN+rVV10": 7.7, "rev-vdW-DF2": 8.8, "RPBE": 8.2}, "spread_in_decades": 1.1}]}]}, "notes": ["In the surface after the step the other adsorbed Cl atoms are in the lowest arrangement that was relaxed for this record, so the energies to the gas include their rearranging."], "states": {"about": "All of these are r²SCAN+rVV10's, unless a key names another method. An atom's number is its place in the cell, and a bonded neighbour is any atom within about 1.3 times the sum of the covalent radii, which at a saddle can be a mere contact. Energies count from the surface before the step, with any arriving gas far away. An imaginary wavenumber is from DFT's curvature along a direction that the optimiser's model gave, so its size is a lower limit. Atoms' moments are Hirshfeld's. Where a molecule has no bound empty level, its LUMO is a state of its box. A d band's centre is taken from 10 eV below the Fermi level to 5 eV above. The dipole is the whole cell's, and is positive where its positive end is on top.", "in_order": [{"state": "the surface before the step", "is": "a minimum", "energy_eV": 0.0, "lengths_Å": {"W65–Cl69": 4.64, "W58–Cl69": 2.49, "W62–Cl69": 2.6}, "bonded_neighbours_Å": {"W58": "Cl69 2.49, 10 W at 2.62 to 3.17", "W62": "Cl69 2.60, Cl71 2.61, 10 W at 2.69 to 3.21", "W65": "O66 1.88, Cl67 2.30, Cl68 2.40, W53 2.48, W52 2.80, W49 2.86, W56 3.07", "Cl69": "W58 2.49, W57 2.55, W62 2.60"}, "bader_charges_e": {"W58": 0.18, "W62": 0.24, "W65": 1.17, "Cl69": -0.61}, "work_function_eV": 4.85, "d_band_centres_from_the_fermi_level_eV": {"W58": -0.33, "W62": -0.45, "W65": -0.43}, "dipole_e_Å": 0.15}, {"state": "the path's start", "is": "a minimum", "energy_eV": 0.62, "lengths_Å": {"W65–Cl69": 3.32, "W58–Cl69": 2.61, "W62–Cl69": 3.98}, "other_bonds_since_the_reactants": "W53–Cl69, W54–Cl72 and W56–Cl67 formed, and W56–O66 and W60–Cl72 parted"}, {"state": "the saddle", "is": "a saddle", "energy_eV": 0.78, "lengths_Å": {"W65–Cl69": 2.55, "W58–Cl69": 3.41, "W62–Cl69": 4.9}, "angles_deg": {"W58–Cl69–W65": 123, "W62–Cl69–W65": 138}, "imaginary_wavenumber_per_cm": 43, "bonded_neighbours_Å": {"W58": "10 W at 2.60 to 3.11", "W62": "Cl71 2.59, 10 W at 2.66 to 3.16", "W65": "O66 1.84, Cl68 2.37, Cl67 2.38, Cl69 2.55, W52 2.60, W53 2.68, W56 3.00, W49 3.06", "Cl69": "W65 2.55, W53 2.59"}, "bader_charges_e": {"W58": 0.02, "W62": 0.1, "W65": 1.29, "Cl69": -0.63}, "work_function_eV": 4.49, "dipole_e_Å": 0.37, "other_bonds_since_the_reactants": "W53–Cl69, W54–Cl72 and W56–Cl67 formed, and W56–O66, W57–Cl69 and W60–Cl72 parted"}, {"state": "the path's end", "is": "a minimum", "energy_eV": 0.78, "lengths_Å": {"W65–Cl69": 2.5, "W58–Cl69": 3.51, "W62–Cl69": 5.11}, "bonded_neighbours_Å": {"W58": "10 W at 2.61 to 3.10", "W62": "Cl71 2.58, 10 W at 2.66 to 3.17", "W65": "O66 1.84, Cl67 2.38, Cl68 2.38, Cl69 2.50, W52 2.59, W53 2.69, W56 3.02, W49 3.04", "Cl69": "W65 2.50, W53 2.61"}, "bader_charges_e": {"W58": 0.02, "W62": 0.1, "W65": 1.31, "Cl69": -0.62}, "work_function_eV": 4.51, "dipole_e_Å": 0.36, "other_bonds_since_the_reactants": "W53–Cl69, W54–Cl72 and W56–Cl67 formed, and W56–O66, W57–Cl69 and W60–Cl72 parted"}, {"state": "the surface after the step", "is": "a minimum", "bonded_neighbours_Å": {"W58": "10 W at 2.65 to 3.16", "W62": "Cl71 2.57, 10 W at 2.66 to 3.19"}, "bader_charges_e": {"W58": -0.01, "W62": 0.1}, "work_function_eV": 4.6, "dipole_e_Å": 0.3}, {"state": "the leaving gas", "is": "a molecule of WOCl₃", "lengths_Å": {"W65–Cl69": 2.26}, "bonded_neighbours_Å": {"W65": "O66 1.68, Cl67 2.24, Cl69 2.26, Cl68 2.26", "Cl69": "W65 2.26"}, "bader_charges_e": {"W65": 2.3, "Cl69": -0.49}, "moments_muB": {"molecule": 1.0, "W65": 0.74, "Cl68": 0.12, "Cl69": 0.12}, "homo_lumo_gap_eV": {"r²SCAN+rVV10": 1.06}}]}, "structures": {"about": "Positions in Å of the reacting groups and the atoms that hold them, with the vacuum along +z. The minima and saddles are r²SCAN+rVV10's. The slab is periodic in its plane, so two bonded atoms may be printed a cell apart.", "the path's start": "W49 3.69 5.19 12.72; W52 4.52 2.53 12.76; W53 6.40 5.20 12.64; W56 7.34 2.60 12.72; W57 9.13 5.18 12.64; W58 8.22 7.72 12.61; W62 10.99 7.71 12.66; W65 5.48 3.87 14.79; O66 4.44 2.38 14.78; Cl67 7.47 2.77 15.33; Cl68 3.80 5.39 15.36; Cl69 7.93 6.10 14.64", "the saddle": "W49 3.70 5.17 12.73; W52 4.52 2.52 12.78; W53 6.43 5.22 12.67; W56 7.32 2.60 12.71; W57 9.12 5.20 12.63; W58 8.25 7.74 12.56; W62 10.98 7.70 12.67; W65 5.53 3.83 14.78; O66 4.45 2.34 14.78; Cl67 7.44 2.49 15.25; Cl68 3.74 5.30 15.30; Cl69 7.22 5.72 15.10", "the path's end": "W49 3.69 5.16 12.73; W52 4.52 2.51 12.78; W53 6.44 5.23 12.70; W56 7.32 2.61 12.73; W57 9.13 5.21 12.61; W58 8.25 7.74 12.57; W62 10.98 7.70 12.68; W65 5.48 3.83 14.79; O66 4.42 2.32 14.78; Cl67 7.42 2.54 15.27; Cl68 3.64 5.25 15.27; Cl69 6.95 5.81 15.19"}, "run_times": ["search for an adatom's site with the learned potential PET-MAD and D3(BJ), 2 runs (72 atoms): 351 to 566 s each on 16 vCPUs (AMD EPYC).", "r²SCAN+rVV10 relaxation, with the learned potential PET-MAD choosing the steps, 12 runs (67 to 72 atoms): 179 to 411 s each on 16 vCPUs (AMD EPYC, AMD EPYC 9755, Intel Xeon).", "r²SCAN+rVV10 single point, with a search for lower electronic states, 15 runs (67 to 72 atoms): 597 to 2,417 s each on 16 vCPUs (AMD EPYC, AMD EPYC 9755, Intel Xeon).", "r²SCAN+rVV10 relaxations of a molecule in the DFT code, from several shapes and spins (5 atoms): 752 s on 8 vCPUs (AMD EPYC).", "starts for a second search with the learned potential PET-MAD and D3(BJ), 2 runs (72 atoms): 182 to 216 s each on 8 vCPUs (AMD EPYC, Intel Xeon).", "searches for saddles and their ends with a learned potential, and not DFT, 7 runs (72 atoms): 20 to 164 s each on one shared H100.", "single points on a second search's paths with the learned potential PET-MAD and D3(BJ), 2 runs (72 atoms): 54 to 68 s each on 4 vCPUs (Intel Xeon).", "search for the step's paths with the learned potential PET-MAD and D3(BJ), 2 runs (72 atoms): 494 to 1,059 s each on 16 vCPUs (AMD EPYC, Intel Xeon).", "r²SCAN+rVV10 search for saddles and their ends in the DFT code, with the learned potential PET-MAD choosing the steps (72 atoms): 7,315 s on 16 vCPUs (Intel Xeon).", "relaxations with the learned potential PET-MAD and D3(BJ) (67 atoms): 184 s on 8 vCPUs (Intel Xeon).", "r²SCAN+rVV10 relaxation of a molecule in the DFT code, with the learned potential PET-MAD choosing the steps, 2 runs (5 atoms): 75 to 603 s each on 8 vCPUs (AMD EPYC, Intel Xeon).", "r²SCAN+rVV10 single point of a molecule in the DFT code, with a search for lower electronic states, 2 runs (5 atoms): 46 to 77 s each on 8 vCPUs (AMD EPYC, Intel Xeon).", "rev-vdW-DF2 single point of a molecule in the DFT code, with a search for lower electronic states (5 atoms): 68 s on 8 vCPUs (AMD EPYC).", "RPBE single point of a molecule in the DFT code, with a search for lower electronic states (5 atoms): 67 s on 8 vCPUs (Intel Xeon).", "rev-vdW-DF2 single point, with a search for lower electronic states, 2 runs (72 atoms): 527 to 629 s each on 16 vCPUs (AMD EPYC 9755, Intel Xeon 6975P-C).", "RPBE single point, with a search for lower electronic states, 2 runs (72 atoms): 533 to 655 s each on 16 vCPUs (AMD EPYC 9755, Intel Xeon 6975P-C).", "rev-vdW-DF2 single points on 3 structures in the DFT code, with a search for lower electronic states (72 atoms): 1,957 s on 16 vCPUs (Intel Xeon).", "RPBE single points on 3 structures in the DFT code, with a search for lower electronic states (72 atoms): 2,543 s on 16 vCPUs (AMD EPYC 9755).", "r²SCAN+rVV10 force constants by finite differences in the DFT code, 4 runs (67 to 72 atoms): 864 to 4,219 s each on 16 vCPUs (AMD EPYC, AMD EPYC 9755, Intel Xeon).", "r²SCAN+rVV10 force constants by finite differences in the DFT code (5 atoms): 611 s on 8 vCPUs (Intel Xeon).", "search for paths from an adatom's other sides with the learned potential PET-MAD and D3(BJ) (72 atoms): 712 s on 16 vCPUs (Intel Xeon).", "relaxations with a learned potential, and not DFT (72 atoms): 1 s on one shared H100.", "r²SCAN+rVV10 rough relaxation of a proposed saddle across its mode in the DFT code, with the learned potential PET-MAD choosing the steps, 4 runs (72 atoms): 223 to 367 s each on 16 vCPUs (AMD EPYC 9755).", "r²SCAN+rVV10 rough relaxation of a proposed minimum in the DFT code, with the learned potential PET-MAD choosing the steps, 2 runs (72 atoms): 190 to 383 s each on 16 vCPUs (AMD EPYC 9755)."]}